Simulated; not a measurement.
{"reaction": "[Mg(H₂O)₆]²⁺ + NH₂OH ⇌ [Mg(NH₂OH)(H₂O)₅]²⁺ + H₂O", "what": "Binding of NH₂OH, to give Mg(II) with 1 × hydroxylamine, at a net charge of +2", "ligand": {"name": "hydroxylamine", "as_a_neutral_molecule": "NH₂OH", "SMILES_without_its_movable_protons,_and_with_its_donors_numbered": "[NH2:1][O-:2]"}, "about": "An equilibrium in water at 25 °C and infinite dilution, of the sort that decides what wet etches, cleans and polishes dissolve and keep in solution. A complex here has one central atom, and is given in its lowest form found, with whatever number of bound waters that has. Ions and ligands are crossed to fill series, so many of these species would really precipitate, polymerise or react further, or form too slowly to be seen, and none of that is considered.", "series": ["Binding of NH₂OH, to give M(II) with 1 × hydroxylamine, at a net charge of +2", "Binding of L, with a charge of 0, to give Mg(II) with 1 × L, at a net charge of +2", "Binding of NH₂OH, to give Mg(II) with n × hydroxylamine, at a net charge of +2"], "method": {"solvent": "There are two models of the water, both inside a continuum. The fuller one gives each solute 12 explicit outer waters, beyond any that are bound to its centre. The other has no outer waters. The continuum has no hydrogen bonds, and hydrates small or highly charged ions too weakly, so without outer waters a reaction that neutralises charge is often too favourable by many powers of ten.", "structures": "The learned potential OrbMol-v2, with a cheap continuum and corrections from DFT, searched the number of bound waters, the donors, the protons' places, the shape and the conformation. The lowest forms were then relaxed in B3LYP-D4 by PySCF, in C-PCM water with SMD's radii, with def2-SVP on H to F, def2-TZVP on heavier atoms (less the main groups' f functions), and diffuse functions on N, chalcogens and halogens. They were ranked by their free energy in ωB97M-V, the main method, less 8 kJ/mol for each bound water, which is our estimate of its gain from outer waters. The lowest was given outer waters, as were any close second and any likely form with one or two more bound waters, which may last only among outer ones. The lowest of those was then taken, by that method and the potential's vibrations, or by DFT's own where those were in doubt. It's used in every method. The model with no outer waters uses the form from which that cluster was begun, which needn't be its own lowest. Except under its clusters, a species is described below as it is with no outer waters.", "outer_waters": "The learned potential searched about 250 arrangements of the outer waters on that form, and B3LYP-D4 relaxed the whole of the likeliest cluster in which the solute keeps its protons and ligands. Its vibrations are from one-sided differences of DFT's forces, less the potential's estimate of their anharmonic error. A solute X has the chemical potential of X(H₂O)₁₂, less that of (H₂O)₁₂ at a twelfth of the liquid's concentration. One minimum so stands for the liquid's many arrangements. Bound waters may come off as it relaxes, which leaves more than 12 outer ones, and those further ones are subtracted at water's own chemical potential. The solute's conformation isn't searched again among the waters, so it may keep an inner hydrogen bond that they would really open. A free ligand, or an ion with only water's ligands, usually has the mean of two or three independent searches. Any CCSD(T) value with outer waters is ωB97M-V's, plus what CCSD(T) changes in the reaction without them, in which each proton is for this counted as H₃O⁺ less H₂O. There is none if a species has another form among the waters.", "free_energies": "All methods share the terms for nuclear motion: a rigid rotor with B3LYP-D4's unscaled harmonic vibrations, from differences of its forces, with Grimme's free-rotor entropy for modes under about 100 cm⁻¹. Small imaginary wavenumbers, which waters' nearly free turns often give, count as real. The terms include the spin's multiplicity and the symmetry number, which for a complex and its clusters is that of its donors on the nearest ideal polyhedron, halved if it's chiral and its ligand isn't. A linear complex has the whole molecule's, if that is larger. Other forms, conformers and orbital degeneracy aren't counted. Solutes are at 1 mol/L, and water is the pure liquid.", "energies": "Final energies are single points by PySCF, in the def2-TZVPD basis with density fitting, in SMD's continuum of water at 25 °C, with SMD18's radii for Br and I and at least 2 Å for each metal. Elements past Kr have def2's scalar-relativistic core potentials, and there is no other relativity, no spin–orbit coupling and no counterpoise correction. The second continuum is C-PCM, with 1.2 times the van der Waals radii (1.32 Å for H, and at least 2.4 Å for metals) and no surface tensions. The values in a vacuum are on the same structures. There most ions with two or more negative charges don't bind their last electrons, which only the basis holds in.", "water": "With outer waters, a water molecule's chemical potential is the step from (H₂O)₁₂ to (H₂O)₁₃, by the means of about 16 searches of each. Without them, it's that of one molecule in the continuum, at 55.34 mol/L.", "properties": "Charges, spins and Wiberg's bond orders are of ωB97M-V's orbitals in SMD, in intrinsic atomic orbitals that are built on the free atoms' Hartree–Fock orbitals. The frontier levels are that calculation's too, where the lowest empty one is often a diffuse state, and the dipole is about the centre of mass.", "tests": "Of 464 species that were searched again with twice the starts, 13 came out over 14 kJ/mol lower with outer waters, which is 2.5 powers of ten in a constant, and 13 as much higher. The largest fall was 25 kJ/mol. Of 925 searches of outer waters on ions that had several, 1 ended over 25 kJ/mol above their middle one, or the lower of two. Such a stray is left out, but wouldn't be noticed in a complex with a ligand, which nearly always has only one. In 189 reactions with no outer waters, ωB97M-V/def2-QZVPPD was 2.9 kJ/mol from the main method on average (4.2% of their free energies' mean size). In 189 reactions with no outer waters, ωB97M-V by Psi4 was 0.9 kJ/mol from the main method on average (1.3% of their free energies' mean size).", "runs": "The runs below include those on rival forms, whose warnings needn't apply to the forms that are used."}, "results": [{"model": "with 12 outer waters", "equation": "[Mg(H₂O)₆]²⁺ + NH₂OH ⇌ [Mg(NH₂OH)(H₂O)₅]²⁺ + H₂O", "known_error": "Against 553 binding constants that were measured, or follow from measured constants, ωB97M-V's values with 12 outer waters were 2.5 powers of ten off on average (50% of their mean size), with a mean error of +1.8. The other methods' average misses were: PBE0-D3(BJ) 3.3, r²SCAN-D4 2.9, CCSD(T) 2.5 (on 131). Between like-charged cases that differ only in the ion or the ligand, the 2741 changes were off by 67% of their measured mean size, and 92% of the 1754 of a power of ten or more had the right sign. Within one oxidation state, the 2708 changes were off by 67% of their measured mean size, and 92% of the 1736 of a power of ten or more had the right sign. The check of ωB97M-V, whose marks were 2 powers of ten, 50% and 85%, was missed. For the 270 with a ligand that we class, like this one, as binding by one donor, the mean error was +0.3, with a standard deviation of 1.9. For the 78 with this case's charges, the mean error was +2.4, with a standard deviation of 1.8. For the 8 with this ion, the mean error was +4.2, with a standard deviation of 4.9. Too few have this ligand to give an error for those.", "scatter": "Independent searches of one solute's outer waters scatter by about 6 kJ/mol, which here is a standard deviation of about 1.3 in the value.", "log₁₀ K of binding": {"ωB97M-V": 0.1, "PBE0-D3(BJ)": 0.6, "r²SCAN-D4": 0.0}, "agreement": "The 3 methods agree in sign, and span 0.6. They share the structures and the model of the water, whose errors aren't in that spread."}, {"model": "with no outer waters", "equation": "[Mg(H₂O)₆]²⁺ + NH₂OH ⇌ [Mg(NH₂OH)(H₂O)₅]²⁺ + H₂O", "known_error": "Against 553 binding constants that were measured, or follow from measured constants, ωB97M-V's values with no outer waters were 9.3 powers of ten off on average (185% of their mean size), with a mean error of +9.3. The other methods' average misses were: PBE0-D3(BJ) 10.0, r²SCAN-D4 10.1, LC-ωPBE-D3(BJ) 10.4, CCSD(T) 9.1 (on 188). Between like-charged cases that differ only in the ion or the ligand, the 2741 changes were off by 121% of their measured mean size, and 93% of the 1754 of a power of ten or more had the right sign. Within one oxidation state, the 2708 changes were off by 120% of their measured mean size, and 93% of the 1736 of a power of ten or more had the right sign. The check of ωB97M-V, whose marks were 2 powers of ten, 50% and 85%, was missed. For the 270 with a ligand that we class, like this one, as binding by one donor, the mean error was +6.9, with a standard deviation of 5.1. For the 78 with this case's charges, the mean error was +4.3, with a standard deviation of 3.5. For the 8 with this ion, the mean error was +10.5, with a standard deviation of 6.7. Too few have this ligand to give an error for those.", "log₁₀ K of binding": {"ωB97M-V": -1.3, "PBE0-D3(BJ)": -0.5, "r²SCAN-D4": -0.7, "LC-ωPBE-D3(BJ)": -0.7}, "agreement": "The 4 methods agree in sign, and span 0.8, or 62% of ωB97M-V's value. They share the structures and the model of the water, whose errors aren't in that spread.", "in_another_continuum": {"ωB97M-V in C-PCM": -1.1}}], "free_energy's_parts_kJ_per_mol": {"ωB97M-V energy in a vacuum": -30.4, "ωB97M-V SMD solvation": 14.7, "B3LYP-D4 nuclear motion, with spin and symmetry": 23.3, "total with no outer waters": 7.6, "ωB97M-V change to the model with outer waters": -8.0, "total with 12 outer waters": -0.4}, "species": [{"species": "[Mg(H₂O)₆]²⁺", "spin": "singlet", "coordination_number": 6, "shape": "octahedral", "bonds_to_the_centre": [{"donor": "H₂O", "B3LYP-D4_lengths_Å": [2.085, 2.085, 2.086, 2.086, 2.086, 2.086], "ωB97M-V_bond_orders": [0.09, 0.09, 0.09, 0.09, 0.09, 0.09]}], "ωB97M-V_charges_e": {"Mg": 1.67, "H₂O, on average": 0.06}, "most_positive_proton": {"on": "O", "ωB97M-V_charge_e": 0.436, "B3LYP-D4_bond_length_Å": 0.97}, "ωB97M-V_levels_eV": {"highest filled": -12.231, "lowest empty": 0.372}, "ωB97M-V_dipole_D": 0.16, "ωB97M-V_SMD_solvation_energy_kJ_per_mol": -878.1, "B3LYP-D4_zero_point_energy_kJ_per_mol": 380.1, "B3LYP-D4_symmetric_stretch_of_the_bonds_to_the_centre_cm⁻¹": 332, "symmetry_number": 24, "searched": {"relaxations by the learned potential": 264, "constitutions ranked by DFT": 9, "forms that DFT began to relax": 6}, "other_forms": [{"form": "[Mg(H₂O)₅]²⁺", "spin": "singlet", "shape": "trigonal bipyramidal", "donors": {"H₂O": 5}, "free_energy_above_it_with_no_outer_waters_kJ_per_mol": {"ωB97M-V": 18.7, "PBE0-D3(BJ)": 16.6, "r²SCAN-D4": 20.1, "LC-ωPBE-D3(BJ)": 15.7}}], "its_clusters_with_outer_waters": [{"hydrogen_bonds_given_to_the_outer_waters": 10, "hydrogen_bonds_taken_from_them": 3, "ωB97M-V_charge_on_them_e": 0.54, "B3LYP-D4_bonds_to_the_centre_Å": {"H₂O": [2.044, 2.091, 2.097, 2.108, 2.116, 2.134]}, "ωB97M-V_chemical_potential_less_that_with_no_outer_waters_kJ_per_mol": -10.9}, {"hydrogen_bonds_given_to_the_outer_waters": 11, "hydrogen_bonds_taken_from_them": 4, "ωB97M-V_charge_on_them_e": 0.52, "B3LYP-D4_bonds_to_the_centre_Å": {"H₂O": [2.077, 2.101, 2.101, 2.102, 2.118, 2.119]}, "ωB97M-V_chemical_potential_less_that_with_no_outer_waters_kJ_per_mol": -5.4}, {"hydrogen_bonds_given_to_the_outer_waters": 11, "hydrogen_bonds_taken_from_them": 4, "ωB97M-V_charge_on_them_e": 0.55, "B3LYP-D4_bonds_to_the_centre_Å": {"H₂O": [2.08, 2.086, 2.103, 2.107, 2.119, 2.124]}, "ωB97M-V_chemical_potential_less_that_with_no_outer_waters_kJ_per_mol": -5.2}]}, {"species": "NH₂OH", "spin": "singlet", "the_ligands'_movable_protons_are_on": {"O on N": 1}, "most_positive_proton": {"on": "O", "ωB97M-V_charge_e": 0.421, "B3LYP-D4_bond_length_Å": 0.969}, "ωB97M-V_most_negative_donor's_charge_e": -0.55, "ωB97M-V_levels_eV": {"highest filled": -10.035, "lowest empty": 1.509}, "ωB97M-V_dipole_D": 0.78, "ωB97M-V_SMD_solvation_energy_kJ_per_mol": -21.9, "B3LYP-D4_zero_point_energy_kJ_per_mol": 104.1, "symmetry_number": 1, "searched": {"relaxations by the learned potential": 132, "constitutions ranked by DFT": 2, "forms that DFT began to relax": 3}, "its_clusters_with_outer_waters": [{"hydrogen_bonds_given_to_the_outer_waters": 2, "hydrogen_bonds_taken_from_them": 2, "ωB97M-V_charge_on_them_e": -0.06, "ωB97M-V_chemical_potential_less_that_with_no_outer_waters_kJ_per_mol": 6.5}, {"hydrogen_bonds_given_to_the_outer_waters": 2, "hydrogen_bonds_taken_from_them": 2, "ωB97M-V_charge_on_them_e": -0.05, "ωB97M-V_chemical_potential_less_that_with_no_outer_waters_kJ_per_mol": 9.8}, {"hydrogen_bonds_given_to_the_outer_waters": 1, "hydrogen_bonds_taken_from_them": 2, "ωB97M-V_charge_on_them_e": -0.06, "ωB97M-V_chemical_potential_less_that_with_no_outer_waters_kJ_per_mol": 15.2}]}, {"species": "[Mg(NH₂OH)(H₂O)₅]²⁺", "spin": "singlet", "coordination_number": 6, "shape": "octahedral", "opposite_each_other": ["H₂O and H₂O", "H₂O and H₂O", "H₂O and O on N of NH₂OH"], "bonds_to_the_centre": [{"donor": "O on N of NH₂OH", "B3LYP-D4_lengths_Å": [2.021], "ωB97M-V_bond_orders": [0.12]}, {"donor": "H₂O", "B3LYP-D4_lengths_Å": [2.09, 2.093, 2.097, 2.098, 2.114], "ωB97M-V_bond_orders": [0.09, 0.09, 0.09, 0.09, 0.09]}], "ωB97M-V_charges_e": {"Mg": 1.66, "NH₂OH": 0.05, "H₂O, on average": 0.06}, "the_ligands'_movable_protons_are_on": {"amine N": 1}, "most_positive_proton": {"on": "O", "ωB97M-V_charge_e": 0.437, "B3LYP-D4_bond_length_Å": 0.971}, "ωB97M-V_levels_eV": {"highest filled": -10.452, "lowest empty": 0.397}, "ωB97M-V_dipole_D": 3.07, "ωB97M-V_SMD_solvation_energy_kJ_per_mol": -854.5, "B3LYP-D4_zero_point_energy_kJ_per_mol": 434.6, "symmetry_number": 4, "searched": {"relaxations by the learned potential": 352, "constitutions ranked by DFT": 34, "forms that DFT began to relax": 10}, "other_forms": [{"form": "[Mg(NH₂OH)(H₂O)₅]²⁺", "spin": "singlet", "shape": "octahedral", "donors": {"amine N of NH₂OH": 1, "H₂O": 5}, "the_ligands'_movable_protons_are_on": {"O on N": 1}, "free_energy_above_it_with_no_outer_waters_kJ_per_mol": {"ωB97M-V": -3.1, "PBE0-D3(BJ)": -2.3, "r²SCAN-D4": -0.3, "LC-ωPBE-D3(BJ)": -3.0}}, {"form": "[Mg(NH₂OH)(H₂O)₄]²⁺", "spin": "singlet", "shape": "trigonal bipyramidal", "donors": {"O on N of NH₂OH": 1, "H₂O": 4}, "the_ligands'_movable_protons_are_on": {"amine N": 1}, "free_energy_above_it_with_no_outer_waters_kJ_per_mol": {"ωB97M-V": 14.7, "PBE0-D3(BJ)": 12.6, "r²SCAN-D4": 16.5, "LC-ωPBE-D3(BJ)": 11.3}}], "B3LYP-D4_harmonic_wavenumbers_cm⁻¹": "37 86 101 101 106 112 130 136 141 150 151 152 161 171 189 238 244 256 268 275 284 287 308 331 336 394 399 429 481 490 500 507 512 1062 1197 1203 1527 1572 1574 1576 1580 1582 1588 1601 3302 3400 3438 3759 3762 3763 3764 3765 3834 3835 3839 3839 3840", "B3LYP-D4_atoms_Å": "Mg 0.000 0.000 0.000; N -1.479 2.355 -1.030; O -1.151 1.037 -1.298; H -1.161 2.984 -1.784; H -1.041 2.674 -0.146; O 0.165 1.716 1.223; O -0.129 -1.725 -1.172; O 1.216 -1.046 1.351; O -1.672 -0.582 1.124; O 1.758 0.569 -0.984; H 1.711 0.876 -1.903; H -1.645 -1.376 1.682; H 1.021 2.161 1.332; H -0.985 -2.172 -1.268; H 1.259 -0.760 2.277; H 1.185 -2.016 1.378; H 0.262 -1.718 -2.060; H -2.499 2.480 -0.939; H -2.544 -0.586 0.699; H -0.253 1.726 2.099; H 2.561 0.028 -0.924", "forms_compared_with_outer_waters": {"about": "Each is from its own search, and as DFT left it. Their free energies are by ωB97M-V and the learned potential's vibrations, and are unsure by about 10 kJ/mol. ", "forms": [{"form": "[Mg(NH₂OH)(H₂O)₅]²⁺", "spin": "singlet", "shape": "octahedral", "donors": {"O on N of NH₂OH": 1, "H₂O": 5}, "the_ligands'_movable_protons_are_on": {"amine N": 1}, "free_energy_kJ_per_mol": 0}, {"form": "[Mg(NH₂OH)(H₂O)₅]²⁺", "spin": "singlet", "shape": "octahedral", "donors": {"amine N of NH₂OH": 1, "H₂O": 5}, "the_ligands'_movable_protons_are_on": {"O on N": 1}, "free_energy_kJ_per_mol": 4}]}, "its_clusters_with_outer_waters": [{"hydrogen_bonds_given_to_the_outer_waters": 11, "hydrogen_bonds_taken_from_them": 4, "ωB97M-V_charge_on_them_e": 0.39, "B3LYP-D4_bonds_to_the_centre_Å": {"O on N of NH₂OH": [2.095], "H₂O": [2.047, 2.086, 2.101, 2.124, 2.154]}, "ωB97M-V_chemical_potential_less_that_with_no_outer_waters_kJ_per_mol": -13.7}], "the_first_cluster's_B3LYP-D4_atoms_Å": "Mg 0.000 0.000 0.000; N -1.655 2.393 -0.665; O -1.057 1.289 -1.269; H -1.486 3.251 -1.229; H -1.220 2.528 0.268; O 0.181 1.630 1.289; O -0.483 -1.583 -1.293; O 1.109 -1.225 1.208; O -1.797 -0.477 1.088; O 1.778 0.408 -1.088; H 1.650 1.050 -1.822; H -1.933 -1.431 1.193; H 0.980 2.232 1.318; H -1.253 -1.394 -1.874; H 1.044 -1.276 2.193; H 1.549 -2.049 0.886; H 0.251 -1.894 -1.864; H -2.667 2.222 -0.540; H -2.638 -0.132 0.681; H -0.144 1.513 2.205; H 2.591 0.689 -0.600; O -2.712 -0.427 -2.462; H -2.926 -0.283 -3.411; H -2.131 0.326 -2.178; O 0.868 -1.178 3.926; H 0.528 -2.001 4.308; H 0.107 -0.550 3.948; O 2.051 -2.068 -2.273; H 2.502 -2.120 -3.129; H 2.141 -1.137 -1.960; O -0.346 4.470 -2.187; H 0.093 3.758 -2.709; H -0.676 5.112 -2.835; O 2.379 -3.386 0.119; H 1.840 -4.192 0.125; H 2.331 -3.051 -0.806; O 0.732 2.090 -3.032; H 0.612 1.716 -3.918; H -0.032 1.750 -2.480; O -1.140 0.641 3.524; H -1.600 0.216 2.764; H -1.831 0.992 4.106; O 1.719 5.226 -0.504; H 0.954 5.020 -1.093; H 1.465 6.037 -0.036; O -3.925 0.559 -0.207; H -3.778 0.125 -1.081; H -4.837 0.355 0.050; O -3.386 -0.108 -5.141; H -3.720 0.776 -5.359; H -2.646 -0.245 -5.754; O 2.297 3.220 1.294; H 2.121 3.927 0.626; H 2.986 2.640 0.907; O 3.997 1.222 0.286; H 4.289 0.621 0.991; H 4.795 1.408 -0.234"}], "run_times": ["a search by a learned potential (OrbMol-v2, with a cheap continuum), with single points by B3LYP-D4 in C-PCM water in PySCF, 4 runs (3 to 24 atoms): 18 to 317 s each on 8 vCPUs (AMD EPYC).", "relaxation of the likeliest forms by B3LYP-D4 in C-PCM water, in PySCF, 4 runs (16 to 24 atoms): 117 to 603 s each on 8 vCPUs (AMD EPYC).", "a search by a learned potential (OrbMol-v2, with a cheap continuum), with single points and forces by B3LYP-D4 in C-PCM water in PySCF, 2 runs (22 to 24 atoms): 144 to 398 s each on 8 vCPUs (AMD EPYC, Intel Xeon).", "relaxation of the likeliest forms by B3LYP-D4 in C-PCM water, in PySCF, 2 runs (3 to 5 atoms): 17 to 33 s each on 4 vCPUs (AMD EPYC).", "vibrations by B3LYP-D4 in C-PCM water, in PySCF, 2 runs (3 to 5 atoms): 5 to 11 s each on 4 vCPUs (AMD EPYC).", "def2-TZVPD single points in PySCF, in four functionals in SMD water, and in ωB97M-V also in C-PCM and a vacuum, 12 runs (3 to 21 atoms): 11 to 400 s each on 4 vCPUs (AMD EPYC, Intel Xeon).", "vibrations by B3LYP-D4 in C-PCM water, in PySCF, 5 runs (16 to 21 atoms): 158 to 385 s each on 16 vCPUs (AMD EPYC, Intel Xeon).", "a search of outer waters by a learned potential (OrbMol-v2, with a cheap continuum), 8 runs (41 to 57 atoms): 557 to 1,400 s each on 32 vCPUs (AMD EPYC).", "relaxation with outer waters by B3LYP-D4 in C-PCM water, in PySCF, 8 runs (41 to 57 atoms): 406 to 655 s each on 16 vCPUs (AMD EPYC, Intel Xeon).", "vibrations with outer waters by B3LYP-D4 in C-PCM water, in PySCF, 11 runs (41 to 57 atoms): 809 to 2,577 s each on 32 vCPUs (AMD EPYC, Intel Xeon).", "def2-TZVPD single points in PySCF, in three functionals in SMD water, 5 runs (55 to 57 atoms): 853 to 1,524 s each on 16 vCPUs (AMD EPYC, Intel Xeon).", "def2-TZVPD single points in PySCF, in three functionals in SMD water, 3 runs (41 atoms): 702 to 901 s each on 8 vCPUs (AMD EPYC, Intel Xeon)."]}